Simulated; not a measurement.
{"formula": "Sm3Co3Ga", "space_group": "Cmcm", "property": "altermagnetism and spin splitting", "method": {"name": "r²SCAN", "program": "our DFT code", "known_error": "Its classing of a given order agreed with a second analysis for all 137 antiferromagnets in our tests, so it is as sure as the calculated order and structure."}, "notes": ["These values belong to the calculated collinear order, which may well not be the real one, and another order would have others.", "The class leaves out the moments of the 4f electrons that are held in the core, and so holds only while those have no order of their own.", "The remaining notes are on the crystal's structure and ground state.", "Sm is calculated as trivalent, with its 4f electrons held in the core, so their moment and levels are left out. Its PAW file is pslibrary's, regenerated with an added f projector that was set by agreement with VASP.", "r²SCAN puts the magnetic metals Cr, Fe and Co too low in energy beside many of their compounds, so one that has been made can seem unstable, most of all where that element is among its competing phases.", "r²SCAN can give a metal moments that are too large, or that the real one lacks, and can choose the wrong order."], "values": {"is_altermagnet_without_4f_moments": false, "largest_spin_moment_within_a_sphere_without_4f_moments_μB": 1.48, "best_other_order_less_best_altermagnet_meV_per_magnetic_atom": -95}, "structure": {"cell": {"a": 4.278, "b": 10.446, "c": 12.588}, "sites": [["Sm", "4c", 0, -0.0184, 0.25], ["Sm", "8f", 0, 0.2705, 0.1061], ["Co", "4c", 0, 0.664, 0.25], ["Co", "8f", 0, 0.4349, 0.5865], ["Ga", "4a", 0, 0, 0]], "relaxed_in": "r²SCAN", "starting_structure": "a calculated one from the Materials Project"}, "ground_state": {"method": "r²SCAN", "program": "our DFT code", "energy_above_hull_meV_per_atom": 50, "magnetic_order_without_4f_moments": "antiferromagnetic"}, "notes_on_the_results": {"notes": ["In the calculated order, spins are parallel out to 4.86 Å, and opposed in all of the Co2–Co2 pairs at 4.92 Å and in none at 4.99 Å. An element's sites are numbered as they come in the structure. The real crystal's pattern can be another.", "It isn't an altermagnet, since a translation takes one spin's atoms to the other's, which makes the two spins' bands the same at every k-point. Of the orders that were searched, the best altermagnet lies 95 meV per Co higher. That compares the best order of each sort on the structure and k-points of the search's rougher runs, and so leaves out what each gains by relaxing."]}}